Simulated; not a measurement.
{"formula": "LaTiNbGe2", "space_group": "I-4m2", "property": "plasma frequency and Fermi velocity", "method": {"name": "r²SCAN", "program": "The DFT code and BoltzTraP2 26.3.1", "known_error": "In our tests on 28 metals, its plasma frequencies missed the measured ones by 13% in the median and were mostly too high, most of all in the magnets Fe and FeSn, at 1.7 and 2.6 times the measured."}, "notes": ["BoltzTraP2 interpolated the bands from 2018 irreducible k-points. The sums over the Fermi surface are at 300 K, without spin–orbit coupling, averaged over magnetic domains. The plasma frequency is Drude's, unscreened. All electrons are taken to have one mean free path λ, which isn't calculated. Correlations that make electrons heavier are left out.", "These are the figures of the magnetic order that is given, and can change much with that order."], "caution": "The crystal's structure or ground state is in some doubt; see the notes after the results.", "structure": {"cell": {"a": 4.134, "c": 12.152}, "sites": [["La", "2a", 0, 0, 0], ["Ti", "2c", 0, 0.5, 0.25], ["Nb", "2d", 0, 0.5, 0.75], ["Ge", "4e", 0, 0, 0.3901]], "relaxed_in": "r²SCAN", "starting_structure": "a calculated one from the Alexandria database"}, "values": {"plasma_frequency_eV": 1.9, "rms_fermi_velocity_1e5_m_per_s": 2.19, "resistivity_times_mean_free_path_1e-16_ohm_m2": 32.4, "lowest_plasma_frequency_eV": 1.78, "highest_plasma_frequency_eV": 1.96, "resistivity_times_mean_free_path_along_best_axis_1e-16_ohm_m2": 30.7, "resistivity_times_mean_free_path_along_worst_axis_1e-16_ohm_m2": 36.6}, "ground_state": {"method": "r²SCAN", "program": "dft", "energy_above_hull_meV_per_atom": 69, "magnetic_order": "antiferromagnetic"}, "notes_on_the_results": {"notes": ["The plasma frequency is 1.96 eV in the ab plane and 1.78 along c, with a root mean square of 1.90. On their own k-mesh, these sums have 0.60 states per eV and atom at the Fermi level.", "The resistivity times λ is 30.7 × 10⁻¹⁶ Ω m² in the ab plane and 36.6 along c, with a harmonic mean of 32.4.", "The remaining notes are on the crystal's structure and ground state.", "Only some starts reach its moments, and DFT often gives such a metal moments that the real one lacks, so this one's may not be real.", "In its magnetic order, a distortion strains the crystal by up to 0.4%, which is averaged out in the structure that is given."]}, "run_times": {"this_property": ["r²SCAN single point with band energies, 8 runs (10 atoms, 576 k-points, spin-polarised): from 47 s (bands at 111 k-points) to 2.0 min (bands at 1,009 k-points) on 16 vCPUs (AMD EPYC), summing to 11 min.", "BoltzTraP2, band interpolation and Boltzmann transport, 4 runs (10 atoms, 12 bands): from 5 s (111 irreducible k-points) to 26 s (2,018 irreducible k-points) on 4 vCPUs (AMD EPYC), summing to 44 s.", "Together these used 3.0 vCPU-hours."]}}